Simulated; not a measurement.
{"formula": "Tl3WI2Br6", "space_group": "P-1", "property": "band gap", "method": {"name": "HSE06, without phonons or spin–orbit coupling", "program": "dft", "known_error": "In our one test on a magnet of a 4d or 5d metal HSE06's gap was about 2 eV wider than the measured one, and in 44 magnetic insulators of 3d metals it missed by 0.7 eV on average."}, "notes": ["Whether the gap is direct is judged in the zone of the magnetic cell, which is twice as large as the crystal's primitive cell and folds its bands.", "Spin–orbit coupling, which is left out, may narrow or close this gap.", "In our tests on 202 insulators with thallium, it took 0.15 eV off the gap in the median, and up to 1.0.", "An atomic sphere holds only a third to three quarters of a 4d or 5d ion's spin.", "The remaining notes are on the crystal's structure and ground state.", "The magnetic orders were compared without spin–orbit coupling, which is strong on W, and can change which is lowest.", "r²SCAN+U+rVV10 can choose the wrong magnetic order, or give one to a crystal that really has none.", "With a U, an order of the d orbitals can distort a crystal far more than it really does."], "caution": "The crystal's structure or ground state is in some doubt; see the notes after the results.", "values": {"band_gap_eV": 0.39, "gap_type": "indirect", "least_direct_gap_eV": 0.46, "band_gap_with_spin_orbit_eV": null, "sizes_of_the_largest_moments_within_atomic_spheres_μB": {"W": 1.27, "I": 0.18, "Tl": 0.16}}, "structure": {"cell": {"a": 6.289, "b": 8.359, "c": 8.903, "alpha": 65.45, "beta": 87.15, "gamma": 86.79}, "sites": [["Tl", "1a", 0, 0, 0], ["Tl", "1c", 0, 0.5, 0], ["Tl", "1f", 0.5, 0, 0.5], ["W", "1g", 0, 0.5, 0.5], ["I", "2i", 0.3917, 0.178, 0.1356], ["Br", "2i", 0.1871, 0.6772, 0.6246], ["Br", "2i", 0.2509, 0.613, 0.25], ["Br", "2i", 0.2557, 0.2352, 0.649]], "relaxed_in": "r²SCAN+U+rVV10 (U = 3 eV on W)", "starting_structure": "a calculated one from the Alexandria database"}, "ground_state": {"method": "r²SCAN+U+rVV10", "program": "dft", "energy_above_hull_meV_per_atom": 115, "band_gap_eV": 0.21, "band_gap_with_spin_orbit_eV": 0.17, "magnetic_order": "antiferromagnetic"}, "notes_on_the_results": {"notes": ["HSE06 with spin–orbit coupling isn't set up here for magnets. The change that the coupling makes in r²SCAN+U+rVV10 would leave a gap of 0.35 eV, but what it does to this partly filled shell there needn't hold in HSE06.", "The remaining notes are on the crystal's structure and ground state.", "The crystal's relaxation began in space group C2/m with 12 atoms in the primitive cell, and didn't keep that symmetry.", "The gap in r²SCAN+U+rVV10 may be too narrow, but a U on Mo or W can also open a gap in a crystal that is really a metal."]}, "run_times": {"this_property": ["HSE06 single point with band energies, 3 runs (24 atoms, 8 k-points, bands at 7 k-points, spin-polarised): 50 to 69 s each on 32 vCPUs, summing to 3.0 min.", "PBEsol+U single point, 5 runs (24 atoms, 4 k-points, spin-polarised): 6 to 12 s each on 4 vCPUs (AMD EPYC), summing to 50 s.", "PBEsol+U search for the lowest filling of the orbitals (24 atoms, 4 k-points, spin-polarised, light settings): 69 s on 4 vCPUs (AMD EPYC).", "Together these used 1.7 vCPU-hours."]}}